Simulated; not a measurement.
{"formula": "Sr6Bi2SbN", "space_group": "P2_1/c", "property": "refractive index and optical absorption", "method": {"name": "r²SCAN+rVV10 by independent particles, moved to HSE06's gap, without excitons, local fields, phonons or spin–orbit coupling", "program": "dft", "known_error": "In our tests on 54 crystals with direct gaps over 1.2 eV, it missed the refractive index measured below the gap by 3% on average, while Abbe numbers were about a quarter too high, and absorption near the edge was often only half the measured."}, "notes": ["If p, d or f levels of Bi and Sb form a band edge, spin–orbit coupling mixes them, which can shrink the spread between polarisations.", "The onsets share the error of HSE06's gap. In our tests on 56 compounds of Tl, Pb or Bi, HSE06 without spin–orbit coupling missed the measured gap by 0.5 eV on average, and was usually too wide.", "The remaining notes are on the crystal's structure and ground state.", "Without spin–orbit coupling, the gap in r²SCAN+rVV10 of a compound of Pb, Bi or Po can be far wider than the real one, as it is in PbTe and Bi₂Te₃.", "With spin–orbit coupling a gap in r²SCAN+rVV10 is usually too narrow, so it needn't be nearer the real one than the gap without."], "caution": "Some of these results are doubtful; see the notes after them.", "structure": {"cell": {"a": 7.754, "b": 8.151, "c": 13.561, "beta": 124.93}, "sites": [["Sr", "4e", 0.1713, 0.1754, 0.4526], ["Sr", "4e", 0.2774, 0.72, 0.4482], ["Sr", "4e", 0.3699, 0.0356, 0.2742], ["Bi", "4e", 0.2321, 0.0634, 0.7497], ["Sb", "2a", 0, 0, 0], ["N", "2d", 0.5, 0, 0.5]], "relaxed_in": "r²SCAN+rVV10", "starting_structure": "a calculated one from the Alexandria database"}, "values": {"refractive_index_at_long_wavelengths": 3.02, "electronic_permittivity": 9.13, "refractive_index_at_589_nm": 3.92, "refractive_index_at_589_nm_by_polarisation": {"perpendicular to the ab plane": 3.86, "along b": 3.9, "along a": 4.0}, "birefringence_at_long_wavelengths": 0.096, "birefringence_at_589_nm": 0.141, "abbe_number": null, "onset_of_direct_absorption_at_1_per_μm_eV": 1.08, "onset_above_band_gap_eV": 0.17, "onset_of_direct_absorption_at_10_per_μm_eV": 1.82, "direct_absorption_at_589_nm_per_μm": 17, "efficiency_of_an_ideal_solar_cell_0.5_μm_thick_by_direct_absorption_percent": 26.1}, "ground_state": {"method": "r²SCAN+rVV10", "program": "dft", "energy_above_hull_meV_per_atom": 116, "magnetic_order": "none"}, "notes_on_the_results": {"notes": ["Every transition is moved up by 0.10 eV, which makes the least direct gap 0.91 eV, as in HSE06. That is also its band gap.", "The transition across r²SCAN+rVV10's least direct gap, at Γ, is allowed: its Kane energy 2|p|²/m is 1.21 eV, as a mean over polarisations. Another strong transition lies only 0.04 eV higher, and isn't counted.", "Some polarisation reaches 1 per μm at 1.00 eV, and at 1.21 eV all of them do, a spread of 0.20 eV. The first polarisation lies nearly perpendicular to the ab plane and the last nearly perpendicular to the bc plane, 58° apart.", "Up to 8 eV, the mean ε₂, smoothed by 0.1 eV, has a peak of 14 at 2.8 eV.", "Light of 589 nm lies above the direct gap, so the index there is the real part of a complex one, which we haven't tested and which can change fast with the wavelength. The mean index rises by 0.1450 from 656 to 486 nm, for an Abbe number of 20.2, which doesn't count, since the crystal absorbs at or near those wavelengths.", "Sunlight (AM1.5G) offers 52.1 mA/cm² above the band gap of 0.91 eV, of which a film 500 nm thick on a mirror, with no reflection at its front, absorbs 45.7. With only the radiative loss of a perfect absorber with that gap, a film's efficiency would be 26.1%.", "Spin–orbit coupling, which is left out, narrows the least direct gap by 0.23 eV, and may move the onsets by as much."]}, "run_times": {"this_property": ["HSE06 single point with band energies (20 atoms, 18 k-points, bands at 7 k-points): 32 s on 32 vCPUs (AMD EPYC).", "r²SCAN+rVV10 single point with independent-particle optics (20 atoms, 60 k-points, 290 bands, k·p interpolation between the k-points): 78 s on 16 vCPUs (AMD EPYC).", "r²SCAN+rVV10 single point with independent-particle optics (20 atoms, 60 k-points, 1 k-point for the optics, 94 empty bands): 31 s on 16 vCPUs (AMD EPYC).", "Together these used 46 vCPU-minutes."]}}